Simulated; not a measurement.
{"formula": "C6H4Ag2N2O5", "space_group": "P2_1/c", "property": "Bader charges", "method": {"name": "r²SCAN+rVV10, with Bader's analysis of the density", "program": "our DFT code", "known_error": "In our tests on over 100 crystals, our DFT code's and VASP's mean charges of an element differed by 0.01 e in the median, and by about 0.3 e at most, in perchlorates, where our DFT code's match a calculation with all the electrons."}, "notes": ["Sites are numbered by element in the order of the structure's list, and are given only where an element's atoms differ by 0.05 e or more.", "A Bader charge is not an oxidation state: in a salt it's usually smaller, and in an alloy it also counts how the atoms share the space.", "Our own script averages the atoms' charges, and gives any maximum of the density on a bond between two like atoms of a non-metal or metalloid to those atoms.", "The remaining notes are on the crystal's structure and ground state.", "r²SCAN+rVV10 puts Cu's and Ag's filled d levels too high, so such a compound's gap is typically 0.6 to 1.1 eV too narrow, and can close."], "caution": "The crystal's structure or ground state is in some doubt; see the notes after the results.", "values": {"mean_charges_e": {"Ag": 0.67, "C": 0.97, "O": -1.23, "N": -1.27, "H": 0.39}, "charges_of_unlike_sites_e": {"C1": 1.77, "C2": 0.57, "C3": 1.82, "C4": 0.54, "C5": 0.55, "C6": 0.55, "O1": -1.23, "O2": -1.24, "O3": -1.21, "O4": -1.22, "O5": -1.27, "H1": 0.63, "H2": 0.64, "H3": 0.15, "H4": 0.15}, "mean_basin_volumes_Å3": {"Ag": 19.4, "C": 6.8, "O": 14.9, "N": 12.2, "H": 3.5}}, "structure": {"cell": {"a": 7.328, "b": 15.986, "c": 7.134, "beta": 113.2}, "sites": [["Ag", "4e", 0.0212, 0.1107, 0.4673], ["Ag", "4e", 0.2587, 0.604, 0.8402], ["C", "4e", 0.0412, 0.1891, 0.9873], ["C", "4e", 0.2276, 0.2194, 0.1588], ["C", "4e", 0.352, 0.0697, 0.2712], ["C", "4e", 0.3712, 0.1639, 0.285], ["C", "4e", 0.4225, 0.1697, 0.8276], ["C", "4e", 0.4347, 0.7247, 0.5473], ["O", "4e", 0.0121, 0.1112, 0.9759], ["O", "4e", 0.0681, 0.7423, 0.6337], ["O", "4e", 0.1827, 0.5153, 0.2465], ["O", "4e", 0.2732, 0.0374, 0.3819], ["O", "4e", 0.424, 0.0315, 0.1638], ["N", "4e", 0.255, 0.1981, 0.6834], ["N", "4e", 0.4616, 0.6927, 0.068], ["H", "4e", 0.1632, 0.5072, 0.372], ["H", "4e", 0.3259, 0.5241, 0.2868], ["H", "4e", 0.2993, 0.7031, 0.4263], ["H", "4e", 0.442, 0.1026, 0.8461]], "relaxed_in": "r²SCAN+rVV10", "starting_structure": "a measured one from the Crystallography Open Database"}, "ground_state": {"method": "r²SCAN+rVV10", "program": "our DFT code", "energy_above_hull_meV_per_atom": 235, "magnetic_order": "none"}, "notes_on_the_results": {"notes": ["The remaining notes are on the crystal's structure and ground state.", "Its volume ends 7% smaller than in the measured structure from which it began."]}, "run_times": {"this_property": ["Our DFT code, r²SCAN+rVV10 single point with Bader charges (76 atoms, 60 k-points): 52 s on 16 vCPUs (AMD EPYC)."]}}